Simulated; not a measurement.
{"formula": "Ba2La2NiW2O12", "space_group": "R-3m", "property": "infrared spectrum", "method": {"name": "r²SCAN+U (U = 2.4 eV on Ni and 3 eV on W), from the harmonic vibrations at Γ and the Born charges, with those charges from Berry phases, and with the electronic permittivity in HSE06", "program": "dft", "known_error": "In our tests of r²SCAN on 200 measured infrared and Raman lines of 41 crystals, half of the frequencies were within 1.6% and nine in ten within 7%, soft ones worst, but no intensity was compared with a measurement; none of those tests was on a magnet."}, "notes": ["In our tests HSE06's electronic permittivity was 5% below the measured one in MnO, and 7 to 25% below PBEsol+U's in four oxides.", "By symmetry, the optical modes are 7A1g + 9Eg, seen in Raman spectra alone; 7A2u + 9Eu, seen in infrared spectra alone; and 2A1u + 2A2g, seen in neither.", "Only a few kinds of bond are examined in naming a mode's motion, so it may also stretch others.", "The lines are at their harmonic, transverse frequencies, and a negative one is imaginary. Stability away from Γ wasn't calculated. Intensities are areas, averaged over directions and for a mole of the formula as it's written. A relative one has the largest as 100, and is null where symmetry forbids the line. Brackets give the direction of the field that is absorbed. Only the main shares of the kinetic energy are given.", "The values leave out spin–orbit coupling.", "The remaining notes are on the crystal's structure and ground state.", "In our tests on oxides of divalent Mn or Ni, the gap in r²SCAN with a U was mostly too narrow, by up to 1.8 eV.", "r²SCAN+U can choose the wrong magnetic order, or give one to a crystal that really has none."], "caution": "Some of these results are doubtful; see the notes after them.", "structure": {"cell": {"a": 5.651, "c": 27.442}, "sites": [["Ba", "6c", 0, 0, 0.1329], ["La", "6c", 0, 0, 0.2939], ["Ni", "3a", 0, 0, 0], ["W", "6c", 0, 0, 0.4188], ["O", "18h", 0.1554, 0.8446, 0.6282], ["O", "18h", 0.1677, 0.8323, 0.2157]], "relaxed_in": "r²SCAN+U (U = 2.4 eV on Ni and 3 eV on W)", "starting_structure": "a calculated one from the Materials Project"}, "values": {"infrared_active_lines": 16, "strongest_line_cm-1": null, "as_calculated_for_the_unstable_structure": {"strongest_line_cm-1": 280, "its_intensity_km_per_mol": 4335, "total_intensity_km_per_mol": 18350, "highest_polar_longitudinal_frequency_cm-1": 860, "lines": [{"frequency_cm-1": -173, "symmetry": "A2g", "relative_intensity": null, "raman_active": false, "kinetic_energy": "O 100%"}, {"frequency_cm-1": -113, "symmetry": "Eg", "relative_intensity": null, "raman_active": true, "kinetic_energy": "O 87%"}, {"frequency_cm-1": 49, "symmetry": "Eu (⊥ c)", "relative_intensity": 36, "raman_active": false, "kinetic_energy": "La 67%, O 21%"}, {"frequency_cm-1": 67, "symmetry": "Eg", "relative_intensity": null, "raman_active": true, "kinetic_energy": "La 75%, W 16%"}, {"frequency_cm-1": 90, "symmetry": "A1g", "relative_intensity": null, "raman_active": true, "kinetic_energy": "Ba 50%, La 32%, W 17%"}, {"frequency_cm-1": 93, "symmetry": "A1u", "relative_intensity": null, "raman_active": false, "kinetic_energy": "O 100%"}, {"frequency_cm-1": 98, "symmetry": "Eu (⊥ c)", "relative_intensity": 11, "raman_active": false, "kinetic_energy": "Ba 53%, O 33%"}, {"frequency_cm-1": 98, "symmetry": "A2u (∥ c)", "relative_intensity": 14, "raman_active": false, "kinetic_energy": "Ba 66%, W 17%"}, {"frequency_cm-1": 102, "symmetry": "A1g", "relative_intensity": null, "raman_active": true, "kinetic_energy": "La 48%, Ba 47%"}, {"frequency_cm-1": 104, "symmetry": "Eg", "relative_intensity": null, "raman_active": true, "kinetic_energy": "Ba 48%, O 21%, W 20%"}, {"frequency_cm-1": 138, "symmetry": "Eg", "relative_intensity": null, "raman_active": true, "kinetic_energy": "Ba 48%, W 28%, O 23%"}, {"frequency_cm-1": 144, "symmetry": "A2u (∥ c)", "relative_intensity": 1, "raman_active": false, "kinetic_energy": "La 72%"}, {"frequency_cm-1": 144, "symmetry": "Eu (⊥ c)", "relative_intensity": 15, "raman_active": false, "kinetic_energy": "O 69%, Ba 21%"}, {"frequency_cm-1": 163, "symmetry": "A1g", "relative_intensity": null, "raman_active": true, "kinetic_energy": "W 63%, La 19%, O 16%"}, {"frequency_cm-1": 203, "symmetry": "A2g", "relative_intensity": null, "raman_active": false, "kinetic_energy": "O 100%"}, {"frequency_cm-1": 230, "symmetry": "A1u", "relative_intensity": null, "raman_active": false, "kinetic_energy": "O 100%"}, {"frequency_cm-1": 231, "symmetry": "Eu (⊥ c)", "relative_intensity": 0, "raman_active": false, "kinetic_energy": "O 98%"}, {"frequency_cm-1": 240, "symmetry": "A2u (∥ c)", "relative_intensity": 0, "raman_active": false, "kinetic_energy": "Ni 80%"}, {"frequency_cm-1": 247, "symmetry": "Eg", "relative_intensity": null, "raman_active": true, "kinetic_energy": "O 94%"}, {"frequency_cm-1": 262, "symmetry": "Eu (⊥ c)", "relative_intensity": 19, "raman_active": false, "kinetic_energy": "Ni 51%, W 27%, O 21%"}, {"frequency_cm-1": 280, "symmetry": "Eu (⊥ c)", "relative_intensity": 100, "raman_active": false, "kinetic_energy": "O 51%, Ni 35%"}, {"frequency_cm-1": 292, "symmetry": "A2u (∥ c)", "relative_intensity": 51, "raman_active": false, "kinetic_energy": "O 72%, W 26%"}, {"frequency_cm-1": 315, "symmetry": "Eg", "relative_intensity": null, "raman_active": true, "kinetic_energy": "O 76%, W 20%"}, {"frequency_cm-1": 410, "symmetry": "Eu (⊥ c)", "relative_intensity": 1, "raman_active": false, "kinetic_energy": "O 99%"}, {"frequency_cm-1": 419, "symmetry": "A1g", "relative_intensity": null, "raman_active": true, "kinetic_energy": "O 94%"}, {"frequency_cm-1": 426, "symmetry": "Eg", "relative_intensity": null, "raman_active": true, "kinetic_energy": "O 99%"}, {"frequency_cm-1": 433, "symmetry": "A1g", "relative_intensity": null, "raman_active": true, "kinetic_energy": "O 96%"}, {"frequency_cm-1": 460, "symmetry": "A2u (∥ c)", "relative_intensity": 2, "raman_active": false, "kinetic_energy": "O 97%"}, {"frequency_cm-1": 551, "symmetry": "Eg", "relative_intensity": null, "raman_active": true, "kinetic_energy": "O 100%", "motion": "stretches W–O"}, {"frequency_cm-1": 610, "symmetry": "Eu (⊥ c)", "relative_intensity": 53, "raman_active": false, "kinetic_energy": "O 98%", "motion": "stretches W–O"}, {"frequency_cm-1": 634, "symmetry": "A2u (∥ c)", "relative_intensity": 49, "raman_active": false, "kinetic_energy": "O 95%", "motion": "stretches W–O"}, {"frequency_cm-1": 679, "symmetry": "Eg", "relative_intensity": null, "raman_active": true, "kinetic_energy": "O 94%", "motion": "stretches W–O"}, {"frequency_cm-1": 688, "symmetry": "Eu (⊥ c)", "relative_intensity": 66, "raman_active": false, "kinetic_energy": "O 94%", "motion": "stretches W–O"}, {"frequency_cm-1": 754, "symmetry": "A1g", "relative_intensity": null, "raman_active": true, "kinetic_energy": "O 94%", "motion": "stretches W–O"}, {"frequency_cm-1": 851, "symmetry": "A2u (∥ c)", "relative_intensity": 4, "raman_active": false, "kinetic_energy": "O 99%", "motion": "stretches W–O"}, {"frequency_cm-1": 857, "symmetry": "A1g", "relative_intensity": null, "raman_active": true, "kinetic_energy": "O 99%", "motion": "stretches W–O"}]}}, "ground_state": {"method": "r²SCAN+U", "program": "dft", "energy_above_hull_meV_per_atom": 20, "magnetic_order": "ferromagnetic", "kind_of_order_is_decided_in_this_method": false}, "notes_on_the_results": {"notes": ["No line or strength counts as a value, since the structure is unstable.", "The Born charges, as means over directions and each element's atoms, are 3.15 for Ba, 4.16 for La, 2.27 for Ni, 6.59 for W and −2.51 for O. A line's dipole needn't follow from the mean Born charges, since their principal values run from 1.68 to 2.56 for Ni and from −3.90 to −1.72 for O.", "An imaginary frequency means that in r²SCAN+U the crystal would distort along that vibration. Moving the atoms along the vibration at 173i cm⁻¹ would lower the space group to R-3.", "The remaining notes are on the crystal's structure and ground state.", "The magnetic order is undecided, since the lowest states are too close to rank with confidence."]}, "run_times": {"this_property": ["r²SCAN+U finite-difference Γ-point phonons with their ground state (19 atoms, 32 k-points, spin-polarised): 66 s on 16 vCPUs (AMD EPYC).", "r²SCAN+U single point with Berry-phase polarisation (19 atoms, 4×4×4 k-mesh, spin-polarised): 48 s on 4 vCPUs (Intel Xeon).", "r²SCAN+U single point with Berry-phase polarisation, 15 runs (19 atoms, 4×4×4 k-mesh, spin-polarised): 16 s to 1.8 min each on 16 vCPUs, summing to 11 min.", "HSE06 single point (19 atoms, 16 k-points, spin-polarised): 28 s on 16 vCPUs (Intel Xeon).", "HSE06 DFPT permittivity and Born charges with their ground state (19 atoms, 16 k-points, further k-points of its own for the field's response, spin-polarised): 4.0 min on 32 vCPUs (Intel Xeon).", "Together these used 5.5 vCPU-hours."]}}